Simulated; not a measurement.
{"formula": "MnRuGe4", "space_group": "I4/mcm", "property": "Bader charges", "method": {"name": "r²SCAN, with Bader's analysis of the density", "program": "our DFT code", "known_error": "In our tests on over 100 crystals, our DFT code's and VASP's mean charges of an element differed by 0.01 e in the median, and by about 0.3 e at most, in perchlorates, where our DFT code's match a calculation with all the electrons."}, "notes": ["A Bader charge is not an oxidation state: in a salt it's usually smaller, and in an alloy it also counts how the atoms share the space.", "Our own script averages the atoms' charges, and gives any maximum of the density on a bond between two like atoms of a non-metal or metalloid to those atoms.", "Electrons between the atoms, as in an electride, count as an atom's unless the density has a maximum there.", "The remaining notes are on the crystal's structure and ground state.", "r²SCAN can give a metal moments that are too large, or that the real one lacks, and can choose the wrong order."], "structure": {"cell": {"a": 6.093, "c": 10.413}, "sites": [["Mn", "4c", 0, 0, 0], ["Ru", "4a", 0, 0, 0.25], ["Ge", "16l", 0.1481, 0.6481, 0.1355]], "relaxed_in": "r²SCAN", "starting_structure": "a calculated one from the Alexandria database"}, "values": {"mean_charges_e": {"Mn": 0.72, "Ru": -0.6, "Ge": -0.03}, "mean_basin_volumes_Å3": {"Mn": 11.8, "Ru": 16.5, "Ge": 17.1}}, "ground_state": {"method": "r²SCAN", "program": "our DFT code", "energy_above_hull_meV_per_atom": 59, "magnetic_order": "antiferromagnetic"}, "run_times": {"this_property": ["Our DFT code, r²SCAN single point with Bader charges (12 atoms, 432 k-points, spin-polarised): 33 s on 16 vCPUs (Intel Xeon)."]}}